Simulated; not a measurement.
{"material": "amorphous Er₀.₆La₀.₄O₁.₅ on GaN", "family": "amorphous insulators on GaN and silicon carbide", "design": {"channel": "GaN", "host": "Er", "guest": "La", "share": 0.4, "nitrogen": 0}, "what": "one cell of amorphous Er₀.₆La₀.₄O₁.₅", "formula": "Er23La15O57", "method": "Quenched from the melt with the learned potential PET-MAD, which also gave the vibrations, and relaxed with its cell in r²SCAN (our DFT code). The gap with vibrations is from one snapshot, so its difference from the gap at rest is noisy. A gap is at Γ. It passes over one filled level for every 20 anions, and up to as many empty ones that are spread over fewer than ten atoms. The optical permittivity is from r²SCAN in VASP.", "check_against_measurements": {"summary": "Barriers for holes were compared with 18 photoemission values from three groups, mostly of simple oxides on GaN. A change of insulator within one group's values was 0.63 eV off, against 1.03 eV for predicting no change, but among the metal oxides alone it was hardly better than predicting no change. Barriers for electrons failed the same check (1.6 eV off, no better than no change), and oxynitrides, the interface's own dipole and the other properties are unchecked.", "properties": {"barrier for holes": {"bar": "missed, with an error in a change of 0.63 eV, where 0.5 was allowed and predicting no change gives 1.03", "least_change_taken_as_resolved": "0.65 eV"}}, "failed": {"barrier for electrons": "an error in a change of 1.63 eV, against a bar of 0.50 and 1.60 for predicting no change"}}, "known_limit": "Against 12 measured cases on GaN and SiC, ten of this method's conduction edges were within about 0.8 eV, as often high as low. MgO's was about 3 eV too low, and that of an oxide of Al and Ti 1.5 eV too high. So a change in the barrier for electrons between insulators was no better than predicting none. Where our DFT code holds a lanthanide's 4f shell in the core, it uses pslibrary's PAW files with an added f projector. That projector was set by agreement with VASP, so a repeat in VASP isn't wholly independent.", "caveats": ["The learned potential treated Er as Y. DFT has Er with its 4f shell in the core, so the edges leave out any 4f levels.", "By our own rule, a cell is partly crystallised if its cations' strongest Bragg peak is over half a perfect crystal's. Glassy ones have 0.15 to 0.4 of it, and some lie between.", "The hybrid's gaps of these glasses can miss those of real films by about 2 eV either way. Silica's is 9.9 eV against a measured 8.9 (Afanas'ev and Stesmans, 2000), and MgO's barriers on GaN are 2.3 eV for holes and 0.1 for electrons, against a measured 1.2 and 2.8 (Supardan and colleagues, 2019)."], "quench_ps": 13.8, "partly_crystallised": false, "density_g_cm3": 7.423, "optical_permittivity_zz": 3.918, "gap_ev": {"r2scan": 3.86, "hse06": 4.837, "dielectric_dependent_pbe0": 5.618, "dielectric_dependent_pbe0_with_vibrations": 5.572}, "cations": {"Er": {"anions_around": 6.0, "median_bond_angstrom": 2.246}, "La": {"anions_around": 6.4, "median_bond_angstrom": 2.478}}, "largest_force_left_ev_angstrom": 0.036, "structure_from_learned_potential": {"lattice_angstrom": [[11.663, 0.0, 0.0], [0.0, 11.663, 0.0], [0.0, 0.0, 11.663]], "sites_fractional": [["O", 0.589, 0.4211, 0.4848], ["Er", 0.9181, 0.1651, 0.5364], ["La", 0.737, 0.0158, 0.6919], ["O", 0.6211, 0.6647, 0.0006], ["Er", 0.4847, 0.7502, 0.8954], ["Er", 0.919, 0.6623, 0.2955], ["O", 0.2726, 0.1265, 0.5521], ["O", 0.7837, 0.4961, 0.8839], ["O", 0.6894, 0.85, 0.5649], ["O", 0.4157, 0.1244, 0.0067], ["Er", 0.6302, 0.8061, 0.1472], ["O", 0.1942, 0.4084, 0.1754], ["La", 0.8725, 0.4773, 0.5495], ["O", 0.2324, 0.6272, 0.3534], ["La", 0.4997, 0.4931, 0.0811], ["Er", 0.3048, 0.4513, 0.318], ["Er", 0.6603, 0.2415, 0.4697], ["O", 0.9212, 0.8314, 0.3749], ["Er", 0.8086, 0.3888, 0.2645], ["O", 0.152, 0.6243, 0.7679], ["La", 0.3683, 0.0437, 0.7095], ["Er", 0.3716, 0.7541, 0.3612], ["O", 0.1335, 0.208, 0.011], ["O", 0.4294, 0.3373, 0.2118], ["O", 0.9606, 0.3329, 0.8856], ["O", 0.8073, 0.7461, 0.1476], ["O", 0.9238, 0.508, 0.1659], ["O", 0.8145, 0.0831, 0.8726], ["La", 0.7546, 0.3005, 0.8431], ["O", 0.6513, 0.8547, 0.8219], ["Er", 0.2097, 0.3004, 0.6283], ["O", 0.1794, 0.9953, 0.7654], ["O", 0.3604, 0.6288, 0.971], ["O", 0.3676, 0.3793, 0.9728], ["O", 0.8943, 0.6895, 0.9171], ["O", 0.2925, 0.8228, 0.2029], ["O", 0.8533, 0.3116, 0.435], ["O", 0.6689, 0.988, 0.1986], ["La", 0.3057, 0.9611, 0.0645], ["Er", 0.2884, 0.2554, 0.0991], ["Er", 0.7316, 0.672, 0.8115], ["Er", 0.9844, 0.5304, 0.8238], ["O", 0.9876, 0.9906, 0.1477], ["O", 0.5285, 0.1166, 0.3978], ["O", 0.0219, 0.0665, 0.412], ["La", 0.9062, 0.7923, 0.5643], ["O", 0.4587, 0.9067, 0.4845], ["Er", 0.5205, 0.7833, 0.6166], ["La", 0.2056, 0.648, 0.1225], ["O", 0.3228, 0.458, 0.6938], ["O", 0.5763, 0.7705, 0.3172], ["O", 0.7642, 0.221, 0.6459], ["O", 0.0457, 0.4457, 0.652], ["O", 0.91, 0.2626, 0.1703], ["O", 0.1612, 0.8285, 0.975], ["La", 0.5403, 0.1739, 0.193], ["Er", 0.0325, 0.3651, 0.07], ["O", 0.4673, 0.6426, 0.5048], ["O", 0.6692, 0.4971, 0.1832], ["O", 0.1001, 0.809, 0.619], ["Er", 0.7919, 0.5812, 0.0534], ["O", 0.5509, 0.0952, 0.7811], ["O", 0.3163, 0.0943, 0.2213], ["O", 0.76, 0.0719, 0.4581], ["La", 0.0928, 0.9059, 0.2995], ["Er", 0.4652, 0.2598, 0.8666], ["La", 0.1678, 0.5869, 0.5584], ["O", 0.6922, 0.2442, 0.282], ["La", 0.8626, 0.0972, 0.2562], ["O", 0.8528, 0.628, 0.6811], ["O", 0.0603, 0.1865, 0.6573], ["O", 0.7828, 0.5565, 0.3827], ["La", 0.6258, 0.0321, 0.9542], ["O", 0.4928, 0.8835, 0.0284], ["Er", 0.3496, 0.053, 0.4034], ["O", 0.0487, 0.7415, 0.178], ["La", 0.0343, 0.1448, 0.8511], ["O", 0.3798, 0.8312, 0.7531], ["O", 0.1084, 0.5158, 0.9704], ["O", 0.9915, 0.6141, 0.4706], ["O", 0.555, 0.6404, 0.7419], ["Er", 0.1901, 0.805, 0.7876], ["Er", 0.5959, 0.5735, 0.3627], ["La", 0.961, 0.8394, 0.0283], ["Er", 0.6313, 0.9452, 0.4031], ["O", 0.9255, 0.989, 0.6382], ["Er", 0.1175, 0.9973, 0.5796], ["O", 0.436, 0.5833, 0.2474], ["O", 0.6246, 0.2333, 0.99], ["O", 0.5758, 0.3723, 0.7674], ["O", 0.2341, 0.4041, 0.4772], ["Er", 0.4993, 0.4863, 0.6422], ["O", 0.233, 0.9088, 0.4365], ["Er", 0.2664, 0.5046, 0.8661], ["O", 0.3109, 0.2176, 0.7694]]}, "structure_after_r2scan": {"lattice_angstrom": [[11.742, 0.391, -0.086], [0.391, 11.273, -0.015], [-0.086, -0.015, 11.577]], "sites_fractional": [["O", 0.5991, 0.423, 0.4891], ["Er", 0.9181, 0.1498, 0.5556], ["La", 0.7286, 0.0187, 0.7062], ["O", 0.6076, 0.6545, 0.0015], ["Er", 0.484, 0.7499, 0.8861], ["Er", 0.8912, 0.6661, 0.2848], ["O", 0.2914, 0.1167, 0.5746], ["O", 0.782, 0.5053, 0.8603], ["O", 0.6873, 0.8474, 0.5826], ["O", 0.3998, 0.1263, 0.9778], ["Er", 0.6181, 0.8017, 0.1384], ["O", 0.1884, 0.4108, 0.1742], ["La", 0.8854, 0.4826, 0.5415], ["O", 0.2379, 0.6448, 0.366], ["La", 0.5066, 0.4857, 0.0814], ["Er", 0.2993, 0.4596, 0.3129], ["Er", 0.6707, 0.2393, 0.4744], ["O", 0.8408, 0.8378, 0.3655], ["Er", 0.8168, 0.3772, 0.2637], ["O", 0.1332, 0.6249, 0.7683], ["La", 0.3544, 0.0643, 0.7673], ["Er", 0.3847, 0.7559, 0.3487], ["O", 0.1434, 0.1858, 0.019], ["O", 0.4239, 0.3421, 0.2129], ["O", 0.9544, 0.326, 0.8935], ["O", 0.7948, 0.7426, 0.1306], ["O", 0.9126, 0.4954, 0.1535], ["O", 0.8039, 0.0838, 0.8939], ["La", 0.7467, 0.3052, 0.8487], ["O", 0.6549, 0.8638, 0.8469], ["Er", 0.2018, 0.3002, 0.6165], ["O", 0.179, 0.9898, 0.7874], ["O", 0.3316, 0.6535, 0.916], ["O", 0.3619, 0.3964, 0.9788], ["O", 0.8909, 0.6862, 0.9164], ["O", 0.2765, 0.8176, 0.1966], ["O", 0.866, 0.2983, 0.4401], ["O", 0.6642, 0.9822, 0.1892], ["La", 0.2782, 0.9723, 0.0732], ["Er", 0.2943, 0.2623, 0.0941], ["Er", 0.7395, 0.6869, 0.7926], ["Er", 0.9837, 0.5287, 0.8216], ["O", 0.0143, 0.9658, 0.1772], ["O", 0.5393, 0.1259, 0.4078], ["O", 0.0154, 0.0168, 0.4444], ["La", 0.9117, 0.8157, 0.5561], ["O", 0.4779, 0.9031, 0.4518], ["Er", 0.5131, 0.7973, 0.6057], ["La", 0.1969, 0.6403, 0.0894], ["O", 0.3271, 0.4999, 0.6673], ["O", 0.5883, 0.7561, 0.3076], ["O", 0.7694, 0.227, 0.6561], ["O", 0.0548, 0.4393, 0.6502], ["O", 0.9266, 0.2446, 0.1797], ["O", 0.1396, 0.821, 0.9736], ["La", 0.5461, 0.1742, 0.2082], ["Er", 0.0331, 0.3534, 0.0719], ["O", 0.4767, 0.6508, 0.4967], ["O", 0.6737, 0.4877, 0.1817], ["O", 0.1214, 0.8079, 0.6121], ["Er", 0.7856, 0.5765, 0.0387], ["O", 0.5526, 0.113, 0.7849], ["O", 0.3407, 0.1009, 0.2233], ["O", 0.7674, 0.0597, 0.4782], ["La", 0.107, 0.8467, 0.3224], ["Er", 0.4671, 0.2792, 0.8678], ["La", 0.171, 0.5973, 0.5568], ["O", 0.7048, 0.2364, 0.2904], ["La", 0.8792, 0.0787, 0.2742], ["O", 0.8666, 0.6438, 0.6698], ["O", 0.0711, 0.176, 0.652], ["O", 0.7864, 0.5451, 0.376], ["La", 0.6154, 0.0335, 0.967], ["O", 0.4745, 0.8824, 0.0248], ["Er", 0.3676, 0.0594, 0.4122], ["O", 0.0358, 0.7153, 0.1764], ["La", 0.023, 0.131, 0.8503], ["O", 0.3848, 0.8479, 0.7435], ["O", 0.1108, 0.497, 0.9591], ["O", 0.9899, 0.6406, 0.4504], ["O", 0.5662, 0.6556, 0.7305], ["Er", 0.203, 0.7911, 0.7987], ["Er", 0.5995, 0.5647, 0.3572], ["La", 0.947, 0.8416, 0.0318], ["Er", 0.6598, 0.9249, 0.4005], ["O", 0.9257, 0.9924, 0.6793], ["Er", 0.1467, 0.9922, 0.5822], ["O", 0.4358, 0.5845, 0.2471], ["O", 0.6035, 0.2626, 0.0027], ["O", 0.5666, 0.3916, 0.775], ["O", 0.2352, 0.3938, 0.4637], ["Er", 0.5041, 0.5026, 0.6354], ["O", 0.2535, 0.9155, 0.43], ["Er", 0.2607, 0.4889, 0.8395], ["O", 0.2971, 0.2797, 0.7762]]}, "run_times": ["r²SCAN and HSE06 on the channel's crystal in our DFT code (4 atoms): 11 s on 16 vCPUs (Intel Xeon).", "melt, quench and vibrations of the glass with PET-MAD, 6 runs (95 atoms): 1,516 to 1,742 s each on 4 vCPUs (AMD EPYC).", "r²SCAN relaxation of the glass in our DFT code, 6 runs (95 atoms): 236 to 958 s each on 16 vCPUs (Intel Xeon).", "levels of the glass in our DFT code, once with HSE06 and twice with dielectric-dependent PBE0, 6 runs (95 atoms): 348 to 632 s each on 16 vCPUs (Intel Xeon).", "melt and quench of the insulator on the channel with PET-MAD, 10 runs (277 atoms): 1,313 to 5,399 s each on 16 vCPUs (AMD EPYC).", "r²SCAN relaxation of the stack in our DFT code, 10 runs (367 atoms): 609 to 1,323 s each on 16 vCPUs (Intel Xeon)."]}